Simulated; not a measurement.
{"defect": "a dangling bond on C, backed by three Si", "passivant": "N in place of the C", "place": "0.9 Å into the 4H-SiC from interface 2, the C face, (000-1), of 4H-SiC under SiO₂", "stack": "SiO₂ on the polar faces of 4H-SiC", "series": ["one dangling bond's passivants (at H186, a dangling bond on C, backed by three Si) in a stack of SiO₂ on the polar faces of 4H-SiC, by the passivant", "N in place of the C on the dangling bonds in a stack of SiO₂ on the polar faces of 4H-SiC"], "model": "The clean cell has 282 atoms and is 11.1 × 11.1 Å in the plane. It repeats 15 Å of 4H-SiC and 11 Å of amorphous SiO₂, with no vacuum. In the plane the 4H-SiC has r²SCAN's lattice constant (a = 3.078 Å). The film is one small, fully bonded network of about 2.2 g/cm³, which stands in for the glass. Interface 1 has 11 Si–O bonds to the film, with one C adatom on three Si. Interface 2 has eight C–Si and three C–O bonds to the film. The cell is one of 48 networks that were annealed by switching bonds under a model of springs, with eight H atoms on chosen sorts of site. The learned potential PET-MAD relaxed the lowest, and r²SCAN chose among eight for a low energy, a clean gap, a small field in the channel and a usual density. The cell was aged until 47 anneals and pushes with PET-MAD proposed nothing that r²SCAN put 0.01 eV lower. r²SCAN then relaxed its atoms and its period. A real interface has many local structures, and this is only one.", "method": "Plane-wave PAW DFT in our DFT code, with waves that fade out about a cutoff of 510 eV and end at 561, the one k-point (¼, ¼, ¼) and 0.01 eV of Gaussian smearing. The meta-GGA r²SCAN and the screened hybrid HSE06 each relaxed all the atoms, at a fixed lattice. The learned potential PET-MAD, which knows no charge, relaxed 12 starts of the bare defect and 17 with the passivant, and proposed their forms. Rough neutral single points, and then the relaxed states' orbitals, suggested which charges could be stable with the Fermi level between about -1.6 and 4.7 eV on HSE06's scale below. No charge past ±4 was tried, nor past ±2 in a cell that differs from the clean one only by an O atom or an added H. r²SCAN relaxed the likeliest forms, and any that were built by rule, with the charge +1, 0 or −1 when bare and +2, +1, 0 or −2 with the passivant. HSE06 relaxed the lowest of them, and further starts. Each charge's lowest state was then solved again with a free spin and a search for lower electronic states. A charge counts only if it stays at the defect, and its periodic images are removed by this study's own solution of Komsa and Pasquarello's model for layered dielectrics. The single points are only of the charges that HSE06 holds. So small a cell can't show a shallow level. A layer's band edges are calculated apart, in the same functional on a k-mesh, and lined up by the potential at its inner atoms. They are the bulk material's, and lack a thin layer's confinement, though a monolayer's are those of the lone sheet. A crystal's have r²SCAN's shift from spin–orbit coupling, which nothing else has, and a glass's lie in the tails of its bands. No energy has vibrations or temperature.", "known_errors": "Against 10 measured activation energies of H₂'s reaction with dangling bonds and of the H's loss, with zero-point terms, HSE06 was 0.35 eV off on average (16% of their size). That missed our marks, but beat predicting no change between like cases. The others' mean misses were: HISS 0.36 eV (17%), r²SCAN 0.39 eV (18%). At the Si and Ge of a channel, its barriers counted from H₂ in the gas were on average 0.33 eV too low (21%), and its energies to free an H atom 0.48 eV too high (18%). Some of the measured barriers count from H₂ dissolved in the oxide, which could move that first error by 0.1 eV (6%) either way. Those are all in Si, SiGe, SiC or SiO₂, and no other material's, passivant's or step's energy was checked. r²SCAN's anharmonic X–H stretches were on average 2.6% from 12 measured ones, some of them on free surfaces. That failed our check, as it did no better between like cases than predicting no change. Against 10 measured levels of dangling bonds at Si and SiC under SiO₂, HSE06 was 0.58 eV off on average (28% of the gap). That failed our check, as it did no better between like cases than predicting no change. On Si its +1/0 levels were on average 0.31 eV too low (28%), and its 0/−1 levels 0.13 eV too high (12%). On SiC those of a C adatom over a second-layer C, which may not be the measured centre, were 2.01 eV too high (62%). On the hollow site, which was tried afterwards, its +1/0 level was 0.43 eV too low (13%), and its 0/−1 level 0.92 eV too high (28%). Against 46 measured levels of main-group defects in bulk crystals, placed in the middle of such stacks' channels, HSE06 gave a value for 43, and was 0.13 eV off on average (7% of the gap). That missed our marks, but beat predicting no change between like cases. Against 24 measured levels of transition metals placed likewise, HSE06 was 0.18 eV off on average (13% of the gap). That passed our check. Against 9 measured levels in insulators, which are less surely assigned, HSE06 gave a value for 7, and was 0.54 eV off on average (8% of the insulator's calculated gap), mostly too low. That missed our marks, but beat predicting no change between like cases. Against 36 measured valence offsets at insulators, HSE06 was 0.73 eV off on average (36% of their size), mostly too low. That missed our marks, but beat predicting no change between like cases. HSE06's isotropic hyperfine couplings were a median of 22% from 9 measured ones. That missed our marks, but beat predicting no change between like cases. This stack's HSE06 barrier for holes from 4H-SiC into amorphous SiO₂, at its (0001) face, is 0.64 eV (23%) under the median of 4 laboratories' measurements, which span 1.1 eV. This stack's HSE06 barrier for electrons from the valence edge of 4H-SiC into amorphous SiO₂, at its (0001) face, is 0.72 eV (12%) under one laboratory's measurement. A 4×4 k-mesh moved r²SCAN's formation energies of seven defects by up to 0.03 eV (about 1%) in a stack on Si that is 12 Å wide, and a Si vacancy's by 0.18 eV (about 5%) in one of 11 Å. The search for forms had one round unless the method says two, and it can miss a lower one, above all in a glass. After one round, a harder search put some charge over 0.1 eV lower in r²SCAN in 18 of 70 random defects, by 0.55 eV on average (19% of those formation energies) and up to 1.3. After two, a third round did so in 8 of 50 others, by 0.47 eV on average (23% of those formation energies) and up to 1.0. A state with fewer than two unpaired electrons had our DFT code's light search for lower electronic states, and its standard one lowered none of 180 such states. In 139 defects, VASP's r²SCAN levels on the same structures differed by 0.02 eV on average (0.8% of the first layer's HSE06 gap). In 73 cases drawn at random, a wider search from another seed found a passivated form over 0.1 eV lower in r²SCAN for 21, by up to 3.44 eV (74% of its binding energy). In 69 cases, VASP's r²SCAN binding energy on the same structures differed by 0.03 eV on average (0.5%).", "notes": ["Bare: At a level outside the gap of 4H-SiC, one of the two charges would in time give its carrier to those bands. It stays at the defect here, since this thin cell's gap is wider or its own atoms hold it.", "With the passivant: None of the other charges that were tried gave HSE06 a deep level in that range. This cell can't show a shallow level."], "conventions": "Edges, levels and orbitals count from each functional's own valence edge of 4H-SiC, where that layer comes nearest to the bare defect. A built-in field makes that edge vary with depth, which moves any energy that changes the charge. A binding energy is what it takes to remove the passivant, and a reaction energy is negative where passivation gives energy off. A solid element has its r²SCAN structure, a dense k-mesh, and no spin unless it's Cr, Mn, Fe, Co or Ni. An energy at an edge or at mid-gap has the Fermi level there in 4H-SiC, and each defect in its lowest held charge. Atoms keep their numbers in the clean stack, added ones follow those, and z runs across the layers. Each near atom is at its periodic image nearest the defect, so a bond may cross the cell's edge. An IAO charge is an atom's charge in our DFT code's intrinsic atomic orbitals.", "band_edges_eV": {"HSE06": {"4H-SiC": {"valence": 0.0, "conduction": 3.13}, "amorphous SiO₂": {"valence": -2.36, "conduction": 5.11}}, "HISS": {"4H-SiC": {"valence": 0.0, "conduction": 3.67}, "amorphous SiO₂": {"valence": -2.67, "conduction": 5.87}}, "TASK": {"4H-SiC": {"valence": 0.0, "conduction": 2.96}, "amorphous SiO₂": {"valence": -2.12, "conduction": 6.38}}, "r²SCAN": {"4H-SiC": {"valence": 0.0, "conduction": 2.6}, "amorphous SiO₂": {"valence": -1.92, "conduction": 4.44}}, "G₀W₀ from HSE06, in the bulk crystal, on HSE06's scale, with no like correction to the defect's levels": {"known_error": "G₀W₀'s edges aren't shown to be better than the hybrids'. It has no vertex terms or vibrations, its gap of Si is 1.41 eV, or 26% over the 1.12 measured at room temperature, and a start from r²SCAN made seven crystals' gaps 6 to 15% narrower.", "4H-SiC": {"valence": -0.68, "conduction": 3.01}}}, "reaction_energy_at_mid-gap_eV": {"exchanging atoms with N₂ molecules and graphite": {"HSE06": -3.2, "HISS": -3.27, "r²SCAN": -3.21}}, "effect on the gap of 4H-SiC": {"bare, it has a deep level in the gap; with the passivant, it is neutral across the gap": ["HSE06", "HISS", "r²SCAN"]}, "lowest_held_charges_as_the_Fermi_level_rises_through_that_gap": {"bare": {"HSE06": ["0", "−1"], "HISS": ["0", "−1"], "TASK": ["0", "−1"], "r²SCAN": ["0", "−1"]}, "passivated": {"HSE06": ["0"], "HISS": ["0"], "r²SCAN": ["0"]}}, "charge_transition_levels_eV": {"bare": {"+1/0": {"HSE06": -0.1, "HISS": -0.06, "TASK": -0.25}, "0/−1": {"HSE06": 1.86, "HISS": 2.27, "TASK": 1.53, "r²SCAN": 1.49}}, "passivated": "No deep level was found."}, "agreement_of_the_functionals": {"all_give_the_reaction_with_the_elements_one_sign": true, "all_give_one_effect_on_the_gap": true}, "bare_at_mid-gap_in_HSE06": [{"charge": "0", "net_spin_moment_mu_B": 1, "atoms": [{"atom": "C12", "bonds_angstrom": {"Si27": 1.838, "Si29": 1.843, "Si26": 1.844}, "bond_angles_degrees": [114.8, 115.4, 116.7], "iao_charge": -0.83, "iao_charge_in_the_clean_stack": -1.0}], "largest_move_of_a_host_atom_angstrom": {"within 5 Å": 0.14, "beyond": 0.04}, "hirshfeld_spins": {"C12": 0.6}, "hyperfine_couplings_MHz": [{"atom": "C12", "isotope": "C-13", "isotropic": 98.8, "principal_values": [33.4, 33.5, 229.6]}, {"atom": "Si29", "isotope": "Si-29", "isotropic": 34.2, "principal_values": [33.0, 33.4, 36.2]}, {"atom": "Si27", "isotope": "Si-29", "isotropic": 32.4, "principal_values": [31.2, 31.8, 34.1]}, {"atom": "Si26", "isotope": "Si-29", "isotropic": 31.9, "principal_values": [30.8, 31.2, 33.8]}], "localised_orbitals": [{"eV": 2.34, "spin": "down", "filling": 0.0, "share_on_the_near_atoms": 0.86, "largest_shares": {"C12": 0.55}}], "included_correction_for_periodic_images_eV": 0.0}], "passivated_in_HSE06": [{"charge": "0", "net_spin_moment_mu_B": 0, "atoms": [{"atom": "N283", "bonds_angstrom": {"Si27": 1.768, "Si26": 1.773, "Si29": 1.777}, "bond_angles_degrees": [114.2, 114.5, 116.2], "iao_charge": -1.04}], "new_bonds_angstrom": {"Si26–N283": 1.77, "Si27–N283": 1.77, "Si29–N283": 1.78}, "largest_move_of_a_host_atom_angstrom": {"within 5 Å": 0.06, "beyond": 0.03}, "included_correction_for_periodic_images_eV": 0.0, "near_atoms_angstrom": {"N283": [0.0, 0.0, 0.0], "Si27": [-1.23, 1.19, 0.44], "Si26": [-0.42, -1.67, 0.42], "Si29": [1.67, 0.5, 0.35], "C44": [1.72, 0.5, 2.27], "C42": [-1.27, 1.22, 2.32], "C41": [-0.43, -1.74, 2.3], "C5": [-0.78, 2.87, -0.27], "C15": [2.93, -0.77, -0.21], "C10": [0.84, -2.91, -0.22], "C8": [-2.12, -2.16, -0.29], "C11": [-2.96, 0.74, -0.16], "O233": [1.64, 0.24, -2.58], "C6": [2.21, 2.31, -0.18], "O237": [-2.12, -0.31, -2.59], "Si57": [1.28, -1.24, 2.92], "Si49": [0.43, 1.7, 2.95]}}], "charges_tried_and_not_held_with_the_passivant": {"HSE06": {"+1": "a hole lay in the stack's own filled states, wholly or in part"}, "r²SCAN": {"+2": "a hole lay in the stack's own filled states, wholly or in part", "+1": "a hole lay in the stack's own filled states, wholly or in part", "−2": "an electron lay in the stack's own empty states, wholly or in part"}}, "run_times": ["r²SCAN relaxation in our DFT code, 5 runs (281 to 282 atoms): 48 to 178 s each on 16 vCPUs (AMD EPYC, Intel Xeon, Intel Xeon 6975P-C).", "search of the defect's forms with the learned potential PET-MAD, 2 runs (281 atoms): 208 to 301 s each on 16 vCPUs (AMD EPYC, Intel Xeon).", "r²SCAN single point with a search for lower states in our DFT code, 5 runs (281 to 282 atoms): 100 to 753 s each on 16 vCPUs (AMD EPYC, Intel Xeon, Intel Xeon 6975P-C).", "r²SCAN rough single points on the proposed forms in our DFT code, 3 runs (281 atoms): 21 to 102 s each on 16 vCPUs (AMD EPYC, Intel Xeon 6975P-C).", "HSE06 relaxation in our DFT code, 4 runs (281 to 282 atoms): 221 to 911 s each on 16 vCPUs (AMD EPYC, AMD EPYC 9755, Intel Xeon, Intel Xeon 6975P-C).", "HSE06 single point with a search for lower states in our DFT code (282 atoms): 29 s on one H200.", "HSE06 single point with a search for lower states in our DFT code, 3 runs (281 atoms): 785 to 1,143 s each on 32 vCPUs (AMD EPYC 9755, Intel Xeon).", "HISS single point with a search for lower states in our DFT code, 3 runs (281 atoms): 1,065 to 1,212 s each on 32 vCPUs (AMD EPYC 9755).", "HISS single point with a search for lower states in our DFT code (282 atoms): 53 s on one H200.", "TASK single point with a search for lower states in our DFT code, 4 runs (281 to 282 atoms): 84 to 420 s each on 16 vCPUs (AMD EPYC, AMD EPYC 9755, AMD EPYC 9R45, Intel Xeon 6975P-C).", "r²SCAN relaxation in our DFT code, 6 runs (281 atoms): 10 to 20 s each on one H100.", "r²SCAN single point with a search for lower states in our DFT code (281 atoms): 13 s on one H100.", "HSE06 relaxation in our DFT code, 2 runs (281 atoms): 14 to 46 s each on one H100.", "HSE06 single point with a search for lower states in our DFT code (281 atoms): 30 s on one H100.", "HISS single point with a search for lower states in our DFT code (281 atoms): 56 s on one H100."]}